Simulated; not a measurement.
{"formula": "CdPtGeO5", "space_group": "C2/c", "property": "point defect", "of": {"defect": "N on O's site", "site": ["O", "8f", 0.1149, 0.2054, 0.6159]}, "method": {"name": "r²SCAN supercell at one k-point, searched from several starting structures in PBEsol, corrected for its size, and set against HSE06's band edges", "program": "VASP 6.6.1, with our DFT code for the band edges and the permittivity, and pydefect 0.10.1 for the correction", "known_error": "Twenty-four acceptors' levels were 0.26 eV from measured ones on average, and mostly too deep; formation energies were 0.5 eV off for Schottky and Frenkel pairs, nearly all in halides, and a like calculation of neutral oxygen vacancies was 0.8 eV off."}, "notes": ["Only the nearest neighbours are listed, so longer bonds may be left out.", "The remaining notes are on the crystal's structure and ground state.", "The gap of an oxide of Zn, Cd, In or tetravalent Sn in r²SCAN is often half the real one."], "caution": "Some of these results are doubtful; see the notes after them.", "structure": {"cell": {"a": 6.69, "b": 8.858, "c": 7.206, "beta": 114.86}, "sites": [["Cd", "4e", 0, 0.3355, 0.25], ["Pt", "4a", 0, 0, 0], ["Ge", "4e", 0, 0.6848, 0.25], ["O", "4e", 0, 0.0933, 0.25], ["O", "8f", 0.1149, 0.2054, 0.6159], ["O", "8f", 0.1835, 0.4458, 0.9252]], "relaxed_in": "r²SCAN", "starting_structure": "a calculated one from the Alexandria database"}, "values": {"host_band_gap_eV": 2.36, "stable_charges": [0, -1], "further_charges_may_be_stable": true, "transition_levels": [{"charges": "0/-1", "above_valence_band_eV": null, "below_conduction_band_eV": null}], "formation_energy_with_fermi_level_at_valence_band_top_eV": {"0": null, "-1": 5.03}, "formation_energy_with_fermi_level_in_mid_gap_eV": 3.85, "growth_for_these_energies": {"chemical_potentials_from_elements_at_0_K_eV": {"N": -1.03, "O": -0.39}, "in_equilibrium_with": ["the phases into which the crystal would decompose, in its place", "N₂ gas at 1000 K and 1 bar", "solid GeO₂ from the Materials Project", "solid Cd₂Ge₃O₈ from Alexandria", "solid Cd₂Pt₃O₈ (structure by analogy)", "solid CdPt₃O₆ from the Materials Project"]}}, "ground_state": {"method": "r²SCAN", "program": "our DFT code", "energy_above_hull_meV_per_atom": 38, "magnetic_order": "none"}, "notes_on_the_results": {"notes": ["Charges from +1 to −1 were calculated, in a supercell of 80 atoms whose images lie 10.1 Å apart. There, at one mean-value k-point, away from Γ, VASP relaxed ten defect structures with PBEsol, and then, with r²SCAN, the best at each charge that the defect held. A relaxation stops, often at its first step in the second functional, once it is predicted to gain under 4 meV more in the first or 8 meV in the second, and that gain is counted. One that runs out of steps may have up to 50 meV left. The size correction (after Kumagai and Oba) uses a static permittivity of 9.5 to 16.1 by axis. Of three sites it is on the one that is lowest at a charge of −1, by 0.11 and 0.55 eV in PBEsol. Its other charges were started only there, and on another site its levels may differ.", "Aligned by the mean electrostatic potential, HSE06's valence-band top lies 0.92 eV below r²SCAN's, and its conduction-band bottom 0.48 eV above r²SCAN's, whose gap is 0.97 eV with the supercell's settings. These values leave out spin–orbit coupling, which widens the ground state's gap by 0.07 eV. Unless it is said below, a deep level stays put while those edges move, so its depth changes by that edge's shift.", "The level (0/−1) isn't settled: at a charge of 0, the search for a trapped hole found only one that has at most a quarter of its orbital on any one atom, and whose depth this method can't give. Such a carrier can still be a small polaron that one atom shares with its neighbours. By r²SCAN or r²SCAN+rVV10, with the self-interaction taken out, most that we examined had over two thirds of their orbital on seven atoms. It isn't known whether the defect can turn positive.", "At a charge of −1, it has 1 Ge at 1.79 Å, 1 Pt at 2.00 Å and 2 Cd at 2.22 to 2.36 Å, where O had 1 Ge at 1.76 Å, 1 Pt at 2.01 Å and 1 Cd at 2.37 Å.", "By these energies the crystal can't form from O₂ at 1000 K and 1 bar (−1.10 eV for O), so, of the growths that its competing phases allow, the one that needs the least of that gas is taken, whether or not it is the best. These energies put the crystal 38 meV per atom above its competing phases of other formulas, so it is taken as level with them, which narrows the chemical potentials' range or fixes them.", "These further numbers aren't settled. At a charge of 0 the search for a trapped hole found one that is bound by 0.50 eV, but only 21% of it lies on its leading atom. The distortion that traps the hole costs 0.35 eV, so that its light would peak at 1.51 eV.", "These numbers aren't settled, and are only for information. With the Fermi level at the valence-band top, the formation energy came out at 4.87 eV or less at a charge of 0. A bound isn't a run's energy, but that of the next charge with a weakly bound carrier added."]}, "run_times": {"this_property": ["Our DFT code, r²SCAN single point (16 atoms, 48 k-points): 11 s on 4 vCPUs (Intel Xeon).", "Our DFT code, HSE06 single point with band energies (16 atoms, 84 k-points, bands at 4 k-points): 83 s on 16 vCPUs (AMD EPYC).", "Our DFT code, r²SCAN single point with band energies (16 atoms, 120 k-points, bands at 4 k-points): 18 s on 4 vCPUs (Intel Xeon).", "Our DFT code, r²SCAN DFPT Γ-point phonons, permittivity and Born charges with their ground state (16 atoms, 144 k-points, further k-points of its own for the field's response): 2.0 min on 16 vCPUs (AMD EPYC).", "pydefect, finite-size charge corrections, 12 runs: 2 s each on 4 vCPUs (Intel Xeon), summing to 24 s.", "Its runs, timed or not, include those on the perfect crystal, and any on an element, but not those behind its hull of competing phases."]}}